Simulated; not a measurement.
{"formula": "Co2Zr3B2N3", "space_group": "I4/mmm", "property": "magnetic ground state among collinear orders", "method": {"name": "r²SCAN", "program": "dft", "known_error": "On metals of V to Ni other than oxides and halides in our tests, it told rightly whether a magnet has a net moment or is an antiferromagnet in 82 of 96, made strong magnets' net moments 14% too large on average, and gave moments to 13 of 22 that have no magnetic order. Its competing phases and elements may have used any of our builds. Put on one zero, their energies agreed within 0.13 meV per atom in nine of ten, but about one magnetic run in fifty ended in another state."}, "notes": ["r²SCAN puts the magnetic metals Cr, Fe and Co too low in energy beside many of their compounds, so this crystal's energy above the hull may be too high."], "structure": {"cell": {"a": 3.333, "c": 19.081}, "sites": [["Co", "4d", 0, 0.5, 0.25], ["Zr", "2a", 0, 0, 0], ["Zr", "4e", 0, 0, 0.3689], ["B", "4e", 0, 0, 0.1911], ["N", "2b", 0, 0, 0.5], ["N", "4e", 0, 0, 0.1116]], "relaxed_in": "r²SCAN", "starting_structure": "a calculated one from the Alexandria database"}, "values": {"magnetic_order": "none", "kind_of_order_is_decided_in_this_method": true, "net_moment_μB_per_formula_unit": 0.0}, "ground_state": {"method": "r²SCAN", "program": "dft", "energy_above_hull_meV_per_atom": 72}, "notes_on_the_results": {"notes": ["No lower state came from starting with parallel or opposed spins."]}}